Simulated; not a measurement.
{"formula": "V2O3", "space_group": "C2/c", "property": "surface energy and band edges", "of": {"face": "(1 1 -1)", "terminations": ["O, with O at 0.09 Å and 2 V at 0.44 Å beneath it as cut", "O, with O at 0.09 Å and 2 V at 0.44 Å beneath it as cut"]}, "method": {"name": "r²SCAN+U (U = 1 eV on V) on a slab", "program": "dft"}, "notes": ["The cut breaks 14.7 V–O (1.94 to 2.04 Å) bonds per nm², for the two new faces together.", "The slab's two sides end in the same planes, but their atoms may lie differently, so its energy and stress are their means, and any pair of numbers has one for each.", "In the slab, the orbitals that have a U started from the crystal's own filling. The free atoms were slightly shaken. The outer ions' other fillings weren't searched, and one may lie lower.", "The slab is bare and stoichiometric. A learned potential (PET-OMat) chose its cut and starting positions, from which r²SCAN+U relaxed it.", "The remaining notes are on the crystal's structure and ground state.", "In our tests on oxides, the gap in r²SCAN with a U missed measured ones by 0.5 eV on average, and was about as often too wide as too narrow.", "r²SCAN+U can choose the wrong magnetic order, or give one to a crystal that really has none."], "caution": "Some of these results are doubtful; see the notes after them.", "structure": {"cell": {"a": 8.631, "b": 5.074, "c": 5.545, "beta": 123.34}, "sites": [["V", "8f", 0.0955, 0.2469, 0.0482], ["O", "4e", 0, 0.0696, 0.25], ["O", "8f", 0.1527, 0.4, 0.7579]], "relaxed_in": "r²SCAN+U (U = 1 eV on V)", "starting_structure": "a measured one from the Crystallography Open Database", "slab": {"atoms": 60, "thickness_A": 11.2, "surface_cell": {"a": 7.25, "b": 7.52, "gamma": 94.7}}}, "values": {"mean_surface_energy_J_per_m2": null, "ionisation_energy_eV": null, "electron_affinity_eV": null}, "ground_state": {"method": "r²SCAN+U", "program": "dft", "energy_above_hull_meV_per_atom": 0, "magnetic_order": "antiferromagnetic", "kind_of_order_is_decided_in_this_method": false}, "notes_on_the_results": {"notes": ["The slab, or the cell that it's set against, may not have kept the crystal's state of spins and orbitals. So its figures are unreliable, and none is given as a value.", "The remaining notes are on the crystal's structure and ground state.", "The magnetic order is undecided, since the states that were compared may fill their orbitals differently.", "Against the structure on which the magnetic orders were first compared, the lowest one's relaxation strains the crystal by up to 2.5% and shifts atoms by up to 0.07 Å."], "on_the_method": {"known_error": "None applies, since it gives no value."}}, "run_times": {"this_property": ["The learned potential PET-OMat, first guess at the structure, which DFT may not use (20 atoms): 10 s on 4 vCPUs (Intel Xeon).", "The learned potential PET-OMat, screening and relaxations of candidate slabs, 4 runs: from 50 s (at most 96 atoms, 1 face) to 7.7 min (at most 200 atoms, 7 faces) on 16 vCPUs, summing to 12 min.", "r²SCAN+U relaxation in a fixed cell, with its SCF unconverged, 3 runs (spin-polarised, cell with vacuum): from 6.5 min (40 atoms, 20 k-points) to 24 min (60 atoms, 15 k-points, 2 steps) on 16 vCPUs (AMD EPYC), summing to 42 min.", "r²SCAN+U relaxation in a fixed cell, 2 runs (spin-polarised, cell with vacuum): 16 min (40 atoms, 20 k-points, 7 steps) and 1.9 h (60 atoms, 12 k-points, 9 steps) on 32 vCPUs (AMD EPYC).", "r²SCAN+U relaxation in a fixed cell, 3 runs (spin-polarised): from 5.4 min (20 atoms, 180 k-points, 4 steps) to 20 min (60 atoms, 20 k-points, cell with vacuum, 5 steps) on 16 vCPUs (AMD EPYC), summing to 34 min.", "r²SCAN+U single point, 6 runs (spin-polarised): from 31 s (20 atoms, 160 k-points) to 7.8 min (60 atoms, 36 k-points, cell with vacuum) on 16 vCPUs, summing to 23 min.", "r²SCAN+U relaxation in a fixed cell, unfinished (60 atoms, 15 k-points, spin-polarised, cell with vacuum): 5.0 h on 32 vCPUs (AMD EPYC).", "r²SCAN+U single point with band energies, 2 runs (spin-polarised): 47 s (20 atoms, 96 k-points, bands at 1 k-point) and 17 min (60 atoms, 36 k-points, bands at 38 k-points, cell with vacuum) on 16 vCPUs (AMD EPYC).", "r²SCAN+U single point with band energies (20 atoms, 32 k-points, bands at 1 k-point, spin-polarised): 40 s on 4 vCPUs (AMD EPYC).", "HSE06 single point with band energies (20 atoms, 32 k-points, bands at 4 k-points, spin-polarised): 5.5 min on 16 vCPUs (Intel Xeon).", "HSE06 single point (40 atoms, 12 k-points, spin-polarised, cell with vacuum): 81 min on 16 vCPUs (AMD EPYC).", "Together these used 287 vCPU-hours.", "These runs were for 3 cuts of its faces together."]}}